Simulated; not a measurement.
{"material": "Pt₃Sn with Ni on 6 of 15 Pt sites", "family": "alloyed compounds of solder joints and wire bonds", "design": {"compound": "Pt3Sn", "pad_additive": "Ni", "pad_percent": 40, "solder_additive": "none", "solder_percent": 50}, "formula": "Pt9Ni6Sn5", "started_from": "a measured structure of the plain compound (Ellner, Journal of the Less-Common Metals 78, 21, 1981; Crystallography Open Database 1523555)", "space_group_of_that_start": "Pm-3m", "method": "r²SCAN, at 0 K, with the cell and atoms relaxed and without spin–orbit coupling", "check_against_measurements": {"summary": "For plain compounds the change of volume passed its check against diffraction, where differences between two missed by 1.6 percentage points (root mean square, 106 crystals), or 2.1 for those of Fe and Co (19). So did an additive's effect on it in alloys without Fe or Co, missing by 0.8 in 10 series. The heat was compared with calorimetry on 52 crystals, and on 11 additions, whose effects it missed by 3.7 kJ for each mole of atoms, against a bar of 2.5, and the energy above rivals is unchecked.", "properties": {"change of volume": {"bar": "missed, with an error in an additive's effect of 1.01 percentage points in alloys with Fe or Co, the only ones that missed, against a bar of 1 and 1.7 for predicting no change", "least_change_taken_as_resolved": "2.2 percentage points"}, "heat of reaction": {"bar": "missed, with an error in a change of 11 kJ for each mole of atoms, against a bar of 8 and 27 for predicting no change", "least_change_taken_as_resolved": "11.1 kJ/mol of atoms"}}}, "warnings": "The compound is in the lowest of the ordered structures that were tried, which isn't always the one that is known, and it may form only when hot or under pressure. Most measured compounds of Cu, Ni, Fe and Co give out more heat than is calculated, so a positive heat needn't mean that one doesn't form. The rivals are the elements and a list of binary compounds, calculated in the same way, with no solid solutions or ternary compounds. Phonons aren't tested.", "volume_change_on_forming_from_the_solid_elements_percent": -11.91, "heat_of_formation_kJ_per_mole_of_atoms": -34.45, "energy_above_its_rivals_kJ_per_mole_of_atoms": 3.44, "rivals_lowest_mixture_by_shares_of_the_atoms": {"Ni3Pt": 0.2, "NiPt": 0.3, "PtSn": 0.5}, "largest_move_of_an_atom_on_relaxing_angstrom": 0.07, "largest_strain_of_the_cells_shape_percent": 0.7, "passes_the_test_of_stability": true, "test_of_stability": "On relaxing, no atom moves by over 0.6 Å and the cell's shape strains by at most 12%. The crystal also lies at most 5 kJ for each mole of atoms above its rivals, or, if the compound without additives already lies above its own rivals, at most 5 kJ more than that.", "volume_cubic_angstrom_per_atom": 14.911, "density_g_per_cm3": 15.043, "structure_before_relaxing": {"cell_angstrom": [[5.5253, 0.0, 0.0], [0.0, 6.7671, 0.0], [-2.7627, -2.2557, 7.9751]], "symbols": ["Ni", "Ni", "Pt", "Sn", "Ni", "Pt", "Pt", "Sn", "Ni", "Pt", "Pt", "Sn", "Ni", "Pt", "Pt", "Sn", "Ni", "Pt", "Pt", "Sn"], "fractional_positions": [[0.9, 0.6, 0.3], [0.0, 0.0, 0.5], [0.3, 0.7, 0.6], [0.8, 0.7, 0.6], [0.7, 0.8, 0.9], [0.8, 0.2, 0.1], [0.1, 0.9, 0.2], [0.6, 0.9, 0.2], [0.5, 0.0, 0.5], [0.6, 0.4, 0.7], [0.9, 0.1, 0.8], [0.4, 0.1, 0.8], [0.3, 0.2, 0.1], [0.4, 0.6, 0.3], [0.7, 0.3, 0.4], [0.2, 0.3, 0.4], [0.1, 0.4, 0.7], [0.2, 0.8, 0.9], [0.5, 0.5, 0.0], [0.0, 0.5, 0.0]]}, "structure_after_relaxing": {"cell_angstrom": [[5.5326, -0.0262, -0.018], [-0.0321, 6.7669, 0.0145], [-2.7816, -2.2255, 7.9699]], "symbols": ["Ni", "Ni", "Pt", "Sn", "Ni", "Pt", "Pt", "Sn", "Ni", "Pt", "Pt", "Sn", "Ni", "Pt", "Pt", "Sn", "Ni", "Pt", "Pt", "Sn"], "fractional_positions": [[0.89694, 0.60037, 0.30266], [-0.0, -0.0, 0.5], [0.294, 0.707, 0.59852], [0.80202, 0.70581, 0.59684], [0.70134, 0.80115, 0.89839], [0.79553, 0.19554, 0.09589], [0.09713, 0.90035, 0.20696], [0.6046, 0.8984, 0.20716], [0.5, -0.0, 0.5], [0.60453, 0.40535, 0.69914], [0.90287, 0.09965, 0.79304], [0.3954, 0.1016, 0.79284], [0.29866, 0.19885, 0.10161], [0.39547, 0.59465, 0.30086], [0.706, 0.293, 0.40148], [0.19798, 0.29419, 0.40316], [0.10306, 0.39963, 0.69734], [0.20447, 0.80446, 0.90411], [0.5, 0.5, 0.0], [-0.0, 0.5, -0.0]]}, "additives_sites": "One ordered arrangement, the lowest that the learned potential PET-MAD found on relaxing candidates. It also gave the starting volume.", "unused_percentage": "Where the design's additive is \"none\", nothing is added, and the percentage beside it has no effect.", "run_times": ["search of arrangements with the learned potential PET-MAD (20 atoms): 79 s on 16 vCPUs (AMD EPYC).", "r²SCAN relaxation of the cell (20 atoms): 2,087 s on 16 vCPUs (Intel Xeon).", "r²SCAN relaxation of the cell (20 atoms): 1,294 s on 60 vCPUs (AMD EPYC).", "r²SCAN bands in the DFT code (20 atoms): 77 s on 16 vCPUs (AMD EPYC)."]}